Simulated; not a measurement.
{"property": "capture of carriers at a defect's level", "host": "Hf₀.₅Zr₀.₅O₂ in hafnia's polar orthorhombic form, with Hf and Zr in alternate (001) planes", "formula": "HfZrO4", "space_group": "Pc", "defect": "a vacancy of O next to a vacancy of O", "symbol": "v_O–v_O", "level": "(0/-1)", "lies_on": "site 3 of O's 4 kinds (2 Hf and 2 Zr at a mean 2.19 Å in the crystal) and site 3 of O's 4 kinds (2 Hf and 2 Zr at a mean 2.19 Å in the crystal)", "series": ["Capture at the levels of v_O–v_O in Hf₀.₅Zr₀.₅O₂ in hafnia's polar orthorhombic form, with Hf and Zr in alternate (001) planes", "Capture at the (0/-1) level of v_O in Hf₀.₅Zr₀.₅O₂ in hafnia's polar orthorhombic form, with Hf and Zr in alternate (001) planes, alone and with a neighbouring defect"], "method": "Every value is calculated by DFT, and not measured, in our plane-wave PAW DFT code. Each is under its method's name: the screened hybrid HSE06; DD-r²SCAN, which is r²SCAN with a share of 1/ε∞ = 0.205 of unscreened exact exchange; the middle-range hybrid HISS; or plain r²SCAN, whose gap is too narrow. The cell has 144 sites, on r²SCAN's lattice, with one mean-value k-point and smooth cutoffs centred on 510 eV (HSE06 and HISS) and 540 eV (DD-r²SCAN and r²SCAN). Each charge's start came from a search of many sites, shapes and spins in r²SCAN and HSE06, on an earlier build. HSE06 relaxed those starts. To find two states that a downhill path joins, one charge's structure is then given the other charge and relaxed. Each method relaxed both states at those spins, and followed each along the line through the minima, with closed shells kept unpolarised. Lower electronic states were searched for at both minima's structures, and not at the other points. The points take a looser SCF tolerance than the default, which moved a test's energy by under 0.2 meV. Where the carrier leaves its orbital on the defect, the difference of the two curves is extended as a straight line. Levels have Kumagai and Oba's correction (Phys. Rev. B 89, 195205), and count from that method's own band edges. The ions beyond the cell are added, as a second vibration that a point charge displaces, to the relaxation energies, Huang–Rhys factors, light, barriers and cross-sections. Cross-sections follow Alkauskas, Yan and Van de Walle (Phys. Rev. B 90, 075202), on each method's anharmonic curves. All take HSE06's electron–phonon coupling with the bands within 26 meV of the edge, uncorrected for the cell's charge, and a point charge's Sommerfeld factor at HSE06's harmonic mean mass. That analysis is by our own code. There is no spin–orbit coupling, dispersion term, vibrational entropy or narrowing of the gap by vibrations.", "lab_check": {"result": "This kind missed most of the marks that were set before it was compared with measurements. Only its levels passed. The figures are HSE06's, mostly for Si, Ge and GaN, and no gate oxide or silicon nitride was checked.", "levels": "Passed in HSE06 and DD-r²SCAN, and missed in the other two. 55 of 57 were found, and missed by 0.13 eV on average (10% of the gap), and by up to 0.67. DD-r²SCAN's missed by 0.13, HISS's by 0.18 and r²SCAN's by 0.28. Differences within a host missed by 0.14 eV, which is 90% of their mean size, though those over 0.2 eV had the right sign in 93% of pairs. The only three in oxides (Ga₂O₃ and ZnO) were all about 0.4 eV too shallow (34 to 71% of their depth). HSE06's gaps of GaN and AlN are 8% too narrow, and the other hybrids' 5 to 16% too wide. Oxides' gaps may be further off.", "relaxation_energies": "Missed. 20 were too large by 0.17 eV on average (53% of the measured mean), as an offset and not a factor, and the other hybrids' were larger still. In GaN about 0.07 eV of that comes from how the measured ones are defined. Changes within a host were good to 28%, and those over 0.1 eV had the right sign in 96% of pairs. Ten phonon energies were 37% too low, largely as they leave out the ions beyond the cell.", "light": "Missed. All 16 energies were too low, by 0.45 eV on average (17%; DD-r²SCAN's missed by 12% and HISS's by 11%) and by up to 1.3 in ZnO, though changes over 0.2 eV within a host all had the right sign. Ten widths in GaN were within 11% on average, but their order was unreliable.", "cross_sections": "Missed badly. 30 of 44 got a value. The 16 that release under three times their relaxation energy were off by a median factor of 10, and by up to 10⁵. The other 14 were off by a median factor of about 6,000, and by up to 10¹⁰ or more, nearly all too low, as were all 7 at attractive centres.", "barriers": "Missed. The cross-sections' own had a value for only 11, which missed by 0.02 eV on average, or as much as their size. Of the 16 classical barriers on the curves, 8 were under 0.1 eV, and the rest were 0.12 to 2.3 eV. So a high barrier or a small cross-section here doesn't show that the real capture is slow."}, "known_error": "A random sample, of 69 levels of 25 defects, was repeated in HSE06 in a cell about twice as large, at one k-point. In gaps over 2 eV the levels moved by 0.3% of the gap on average, the relaxation energies by 1.5% of their mean and the barriers by 5% of theirs. In narrower gaps those were 1.3%, 7% and 27%, the last mostly in a few cases. Cross-sections typically moved under twofold, but at worst by over 10⁵ (in Ge). By the later, fuller set of those repeats, about one in nine distances between the minima, and one in seven Huang–Rhys factors, moved by 10% or more. Searching 26 crossings in all coordinates changed their barriers by about 20% of their mean, and lowered 5 by over 0.1 eV. In a small cell, VASP's HSE06 repeated 172 sums of the two relaxation energies to 0.3% of their mean in the wider gaps, and to 0.5% in the narrower. In one more it ended in another electronic state, and was 55% higher. A barrier that rests on an extended curve is rough. Searching 61 defects again, with three times the random moves, found a lower state at 7 of their 183 stable charges (4%).", "definitions": "Q is the mass-weighted distance along the straight line from the higher charge's minimum (x = 0) to the lower's (x = 1). A charge's relaxation energy is its energy at the other's structure above its own minimum. Its phonon energy is from the cell's curvature along Q about that minimum, and its Huang–Rhys factor counts the phonons in its relaxation. A barrier on the curves is the least classical energy at which the two states meet, with the carrier at its band's edge. Tunnelling or a crossing off the line can make a real activation energy far lower, and a repulsive centre's field adds to it. Marcus's is (released − λ)²/4λ, for the mean relaxation energy λ, where the two are within twofold. A capture is inverted if it releases more than the final charge's relaxation energy. Light's energies are vertical ones, between the level and that band's edge. They're given where they lie in the gap and both charges keep the carrier on the defect, and don't show that it glows. A width is at half height, for a Gaussian. It takes one vibration along the line for all those in the cell, and so is narrower than they would give wherever soft and stiff ones both take part. A cross-section is for direct capture by many phonons alone, into one final structure, and is the coefficient over √(3kT/m), with the density-of-states mass. It leaves out capture through excited or hydrogen-like states, other vibrations, Auger capture and light, so a real one can be far larger. The carrier is taken to be in its band, though many oxides trap holes by themselves. A host's atom between the sites, with an empty site beside it, has sometimes just swung aside by about 1 Å, with its bonds whole. A small v is a vacancy.", "notes_with_values_in_HSE06_unless_they_name_another_method": ["In this host HSE06 traps a hole with no defect, about 0.35 eV from its band's edge. So a defect binds one only by as much as its level is deeper than that.", "Some of these results are doubtful; see the notes after them."], "band_gap_eV": {"HSE06": 5.62, "DD-r²SCAN": 6.33, "HISS": 6.49, "r²SCAN": 4.47}, "level_above_valence_band_eV": {"HSE06": 4.96, "DD-r²SCAN": 5.33, "HISS": 5.66, "r²SCAN": 4.1}, "distance_between_the_minima_u½Å": {"HSE06": 1.93, "DD-r²SCAN": 2.0, "HISS": 1.97, "r²SCAN": 1.89}, "longest_move_of_an_atom_Å": {"HSE06": 0.11, "DD-r²SCAN": 0.12, "HISS": 0.12, "r²SCAN": 0.1}, "part_of_each_relaxation_energy_from_ions_beyond_the_cell_eV": 0.29, "states": [{"charge": 0, "net_spin_μB": 0, "structure_in_HSE06": "A 4-fold site of O is empty. A 4-fold site of O is empty. The two empty sites are 2.66 Å apart.", "relaxation_energy_eV": {"HSE06": 0.71, "DD-r²SCAN": 0.75, "HISS": 0.77, "r²SCAN": 0.66}, "phonon_energy_meV": {"HSE06": 31, "DD-r²SCAN": 31, "HISS": 32, "r²SCAN": 30}, "Huang_Rhys_factor": {"HSE06": 17.0, "DD-r²SCAN": 18.0, "HISS": 18.0, "r²SCAN": 16.0}}, {"charge": -1, "net_spin_μB": 1, "structure_in_HSE06": "A 4-fold site of O is empty. A 4-fold site of O is empty. The two empty sites are 2.66 Å apart.", "relaxation_is_a_rough_one_from_an_extended_curve_in": "r²SCAN", "relaxation_energy_eV": {"HSE06": 0.66, "DD-r²SCAN": 0.7, "HISS": 0.73, "r²SCAN": 0.6}, "phonon_energy_meV": {"HSE06": 30, "DD-r²SCAN": 30, "HISS": 31, "r²SCAN": 28}, "Huang_Rhys_factor": {"HSE06": 16.0, "DD-r²SCAN": 17.0, "HISS": 18.0, "r²SCAN": 15.0}}], "electron_capture": {"reaction": "v_O–v_O(0) + e⁻ → v_O–v_O(-1)", "centre": "neutral", "energy_released_eV": {"HSE06": 0.66, "DD-r²SCAN": 1.0, "HISS": 0.83, "r²SCAN": 0.36}, "barrier_rests_on_an_extended_curve_in": "DD-r²SCAN, HISS and r²SCAN", "barrier_on_the_curves_eV": {"HSE06": 0.0, "DD-r²SCAN": 0.04, "HISS": 0.0, "r²SCAN": 0.03}, "Marcus's_barrier_eV": {"HSE06": 0.0, "DD-r²SCAN": 0.03, "HISS": 0.0, "r²SCAN": 0.03}, "emitted_light_eV": {"DD-r²SCAN": 0.3, "HISS": 0.1}, "absorbed_light_that_frees_the_carrier_eV": {"HSE06": 1.37, "DD-r²SCAN": 1.75, "HISS": 1.6, "r²SCAN": 1.03}, "direct_multiphonon_cross_section_at_300_K_cm²": {"HSE06": 6e-15, "DD-r²SCAN": 2.9e-15, "HISS": 5.7e-15, "r²SCAN": 2.4e-15}, "its_range_among_the_hybrids_in_decades": 0.3, "in_HSE06": {"coupling_eV_per_u½Å": 0.021, "coupling_taken_at": "v_O–v_O(-1)", "Sommerfeld_factor_at_300_K": 1.0, "coefficient_at_300_K_cm³_per_s": 5.2e-08, "cross_section_cm²": {"150 K": 9.4e-15, "450 K": 4.4e-15}, "its_activation_energy_near_300_K_eV": -0.02}}, "hole_capture": {"reaction": "v_O–v_O(-1) + h⁺ → v_O–v_O(0)", "centre": "attractive", "energy_released_eV": {"HSE06": 4.96, "DD-r²SCAN": 5.33, "HISS": 5.66, "r²SCAN": 4.1}, "barrier_on_the_curves_eV": {"HSE06": "over 2.5", "DD-r²SCAN": "over 2.5", "HISS": "over 2.5", "r²SCAN": "over 2.5"}, "Marcus's_barrier_eV": {"HSE06": "over 2.5", "DD-r²SCAN": "over 2.5", "HISS": "over 2.5", "r²SCAN": "over 2.5"}, "emitted_light_eV": {"HSE06": 4.25, "DD-r²SCAN": 4.58, "HISS": 4.89, "r²SCAN": 3.44}, "its_width_at_0_K_eV": {"HSE06": 0.45, "DD-r²SCAN": 0.46, "HISS": 0.47, "r²SCAN": 0.44}, "absorbed_light_that_frees_the_carrier_eV": {"DD-r²SCAN": 6.03, "HISS": 6.39}, "doubts_on_the_cross_section": "In HSE06 the capture releases over three times its relaxation energy, where one vibration gives far too little, and other routes usually take over. An attractive centre often captures much faster through its hydrogen-like states.", "direct_multiphonon_cross_section_at_300_K_cm²": {"HSE06": "under 1e-24", "DD-r²SCAN": "under 1e-24", "HISS": "under 1e-24", "r²SCAN": "under 1e-24"}, "in_HSE06": {"coupling_eV_per_u½Å": 0.0068, "coupling_taken_at": "v_O–v_O(0)", "Sommerfeld_factor_at_300_K": 9.0}}, "agreement_between_methods": {"the_level_lies": {"in the gap's upper half": "HSE06, DD-r²SCAN, HISS and r²SCAN"}, "the_lower_barrier_on_the_curves_is": {"the electron's": "HSE06, DD-r²SCAN, HISS and r²SCAN"}, "the_electron's_capture_is": {"not inverted": "HSE06 and r²SCAN", "inverted": "DD-r²SCAN and HISS"}, "the_hole's_capture_is": {"inverted": "HSE06, DD-r²SCAN, HISS and r²SCAN"}, "range_of_λ_among_the_hybrids_as_percent_of_its_mean": 9}, "atoms_in_HSE06": {"orbital_that_takes_the_carrier": "By Löwdin's projections at x = 0.5 and one k-point, which can make like atoms differ, it has 37% on Zr2 (mostly d), 9% on Hf2 (mostly d), 9% on Zr1 (mostly d), 9% on Hf3 (mostly d) and 8% on Zr3 (mostly d), and 4% on the half of the atoms that is furthest from the defect.", "bonds_and_near_distances_that_change_most_Å_from_0_to_-1": ["Hf2–Zr2 3.432 → 3.305", "Zr2–O11 2.081 → 2.173", "Zr2–Zr1 3.488 → 3.400", "Hf3–Zr3 3.531 → 3.444", "Zr2–O10 2.189 → 2.263", "O7–Hf5 2.346 → 2.273", "Zr2–O3 2.207 → 2.279", "O3–Hf4 2.312 → 2.253", "Hf3–O12 2.099 → 2.152"], "shortest_distances_between_a_vacancy's_neighbours_Å": ["Zr–Hf 3.39 → 3.32 (3.43 in the perfect crystal)", "Hf–Zr 3.38 → 3.33 (3.43 in the perfect crystal)", "Hf–Zr 3.43 → 3.31 (3.48 in the perfect crystal)", "Hf–Zr 3.41 → 3.37 (3.48 in the perfect crystal)", "Zr–Zr 3.49 → 3.40 (3.54 in the perfect crystal)", "Zr–Zr 3.52 → 3.44 (3.54 in the perfect crystal)"], "columns": "atom | place at x = 0, in Å from the defect's middle | move to x = 1, in Å | moments at x = 0 and 1, in μB | Bader charges likewise", "nearest_atoms": ["Zr1 | -2.66 -1.17 -1.26 | 0.01 0.03 0.02 | 0.00 0.07 | 2.44 2.40", "Zr2 | -0.06 1.16 -1.25 | -0.03 -0.06 0.09 | 0.00 0.40 | 2.23 2.00", "Hf1 | -2.38 1.16 1.22 | -0.01 0.00 0.00 | 0.00 0.04 | 2.17 2.17", "Hf2 | 0.26 -1.19 1.23 | 0.01 0.02 -0.02 | 0.00 0.07 | 1.96 1.85", "Zr3 | 2.55 -1.20 -1.26 | -0.04 0.04 0.01 | 0.00 0.07 | 2.54 2.46", "Hf3 | 2.93 1.22 1.29 | -0.01 -0.03 -0.04 | 0.00 0.10 | 2.67 2.55", "O1 | -1.14 -0.18 2.44 | -0.01 -0.01 0.00 | 0.00 0.00 | -1.41 -1.41", "O2 | 1.51 0.18 2.44 | -0.01 0.00 0.01 | 0.00 0.00 | -1.42 -1.42", "O3 | 1.52 0.21 -2.46 | -0.01 -0.03 -0.04 | 0.00 0.01 | -1.41 -1.41", "O4 | -1.10 -0.21 -2.46 | -0.02 -0.01 -0.03 | 0.00 0.02 | -1.40 -1.41", "O5 | -0.62 2.13 0.57 | 0.01 -0.02 0.04 | 0.00 0.00 | -1.41 -1.41", "O6 | 2.00 -2.17 0.56 | 0.00 0.00 -0.01 | 0.00 0.00 | -1.40 -1.40", "O7 | 3.87 -0.14 -0.01 | 0.07 -0.04 0.00 | 0.00 0.01 | -1.41 -1.41", "O8 | -3.93 0.19 0.01 | -0.02 -0.01 0.01 | 0.00 0.01 | -1.40 -1.40", "O9 | 1.97 2.80 0.49 | 0.03 0.06 0.06 | 0.00 0.01 | -1.39 -1.40", "O10 | -1.84 2.19 -2.00 | 0.01 0.05 -0.05 | 0.00 0.02 | -1.36 -1.36", "O11 | 0.79 2.90 -2.00 | 0.02 -0.01 0.01 | 0.00 0.01 | -1.37 -1.38", "Hf4 | 0.27 -1.20 -3.79 | 0.00 0.01 -0.01 | 0.00 0.02 | 2.78 2.77", "O12 | 3.43 2.19 3.09 | -0.02 -0.01 0.01 | 0.00 0.00 | -1.37 -1.37", "Hf5 | 5.53 -1.19 1.27 | 0.00 0.01 -0.01 | 0.00 0.00 | 2.78 2.77"]}, "curves_in_HSE06": {"columns": "x | Q in u½Å | the cell's energy in eV above its own minimum, of v_O–v_O(0) | of v_O–v_O(-1). Brackets mark a point that the curve leaves out, as one charge's electrons are changing their state there or before it, and a dash one that wasn't obtained.", "points": ["-2.49 | -4.80 | 2.596 | –", "-1.82 | -3.51 | 1.398 | –", "-1.19 | -2.30 | 0.599 | –", "-0.57 | -1.11 | 0.140 | (0.779)", "0.00 | 0.00 | 0.000 | 0.375", "0.25 | 0.48 | 0.026 | 0.215", "0.50 | 0.96 | 0.106 | 0.097", "0.75 | 1.45 | 0.239 | 0.025", "1.00 | 1.93 | 0.424 | 0.000", "1.60 | 3.08 | 1.083 | 0.145", "2.21 | 4.26 | 2.075 | 0.606", "2.83 | 5.46 | 3.404 | 1.404", "3.48 | 6.71 | 5.141 | 2.603"]}, "host_crystal": {"primitive_cell_Å": ["0.0000 5.0511 0.0000", "-0.0077 0.0000 5.0781", "5.2654 0.0000 -0.0080"], "supercell_matrix": [[-2, 1, -1], [1, -2, -1], [-1, -2, 1]], "nearest_image_Å": 12.5, "means_over_directions_in_r²SCAN": {"optical_permittivity": 4.88, "static_permittivity": 23.6, "mean_longitudinal_optical_phonon_meV": 83}, "masses_of_one_band_and_valley_in_HSE06": {"electron": {"density_of_states": 1.8, "harmonic_mean": 1.8}, "hole": {"density_of_states": 2.5, "harmonic_mean": 1.7}}}, "notes_on_the_results": {"notes_with_values_in_HSE06_unless_they_name_another_method": ["This v_O–v_O(0) lies 0.03 eV above the lowest that was found at that charge, which lies on site 4 of O's 4 kinds (2 Hf and 2 Zr at a mean 2.19 Å in the crystal) and site 4 of O's 4 kinds (2 Hf and 2 Zr at a mean 2.19 Å in the crystal). The level between the two charges' lowest states, which needs a change of site, is at 4.99 eV from the valence band's edge.", "v_O–v_O(-1) is never the lowest charge (a negative U), by at least 0.04 eV: 0 and -2 are equal at 4.96 eV from the valence band's edge, though their lowest states and its own aren't all on one kind of site."]}, "run_times": ["HSE06 relaxation and search for lower electronic states in our DFT code, 3 runs (142 atoms): 30 to 36 s each on one H100.", "HSE06 in our DFT code: both charges' relaxations, the points of both curves, and the searches for lower electronic states (142 atoms): 245 s on one H100.", "HSE06 relaxation of the perfect supercell, and band edges in the primitive cell, in our DFT code (144 atoms): 24 s on one H200.", "HSE06 electron–phonon couplings with the band edges in our DFT code (142 atoms): 146 s on one H100.", "DD-r²SCAN in our DFT code: both charges' relaxations, the points of both curves, and the searches for lower electronic states (142 atoms): 286 s on one H100.", "DD-r²SCAN relaxation of the perfect supercell, and band edges in the primitive cell, in our DFT code (144 atoms): 24 s on one H200.", "HISS in our DFT code: both charges' relaxations, the points of both curves, and the searches for lower electronic states (142 atoms): 250 s on one H100.", "HISS relaxation of the perfect supercell, and band edges in the primitive cell, in our DFT code (144 atoms): 34 s on one H200.", "r²SCAN in our DFT code: both charges' relaxations, the points of both curves, and the searches for lower electronic states (142 atoms): 1,206 s on 32 vCPUs (AMD EPYC 9755).", "r²SCAN relaxation of the perfect supercell, and band edges in the primitive cell, in our DFT code (144 atoms): 17 s on 32 vCPUs (AMD EPYC)."]}